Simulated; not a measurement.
{"formula": "HfSnSe3", "space_group": "Pnma", "property": "refractive index and optical absorption", "method": {"name": "r²SCAN+rVV10 by independent particles, moved to HSE06's gap, without excitons, local fields, phonons or spin–orbit coupling", "program": "dft", "known_error": "In our tests on 54 crystals with direct gaps over 1.2 eV, it missed the refractive index measured below the gap by 3% on average, while Abbe numbers were about a quarter too high, and absorption near the edge was often only half the measured."}, "notes": ["Local fields would lower the index and the absorption most for light polarised perpendicular to its chains.", "The onsets share the error of HSE06's gap. In our tests on 150 semiconductors to which it gave 1 to 4 eV, HSE06 missed the measured gap by 0.3 eV on average, and was up to about 1 eV too narrow in ionic ones.", "Coordinates of k are in the reciprocal axes of the conventional cell."], "caution": "Some of these results are doubtful; see the notes after them.", "values": {"refractive_index_at_long_wavelengths": 3.06, "electronic_permittivity": 9.37, "refractive_index_at_589_nm": 3.65, "refractive_index_at_589_nm_by_polarisation": {"along a": 3.51, "along b": 3.97, "along c": 3.44}, "birefringence_at_long_wavelengths": 0.147, "birefringence_at_589_nm": 0.529, "abbe_number": null, "onset_of_direct_absorption_at_1_per_μm_eV": 1.87, "onset_above_band_gap_eV": 0.53, "onset_of_direct_absorption_at_10_per_μm_eV": 2.3, "direct_absorption_at_589_nm_per_μm": 2.0, "efficiency_of_an_ideal_solar_cell_0.5_μm_thick_by_direct_absorption_percent": 21.3}, "structure": {"cell": {"a": 9.642, "b": 3.829, "c": 14.541}, "sites": [["Hf", "4c", 0.1577, 0.25, 0.0504], ["Sn", "4c", 0.0502, 0.25, 0.6664], ["Se", "4c", 0.0175, 0.25, 0.8912], ["Se", "4c", 0.1723, 0.25, 0.4906], ["Se", "4c", 0.2646, 0.25, 0.218]], "relaxed_in": "r²SCAN+rVV10", "starting_structure": "a calculated one from the Alexandria database"}, "ground_state": {"method": "r²SCAN+rVV10", "program": "dft", "energy_above_hull_meV_per_atom": 1, "magnetic_order": "none"}, "notes_on_the_results": {"notes": ["Every transition is moved up by 0.33 eV, which makes the least direct gap 1.35 eV, as in HSE06. That is also its band gap, to within 0.02 eV.", "The transition across r²SCAN+rVV10's least direct gap, at a point near k = (0.22, 0, 0), is weak: its Kane energy 2|p|²/m is 0.04 eV, as a mean over polarisations (0.00 along a, 0.00 along b and 0.12 along c). The first transition at that point whose mean Kane energy is 1 eV or more lies 0.90 eV higher.", "Direct absorption that is under 1 per μm, but can still matter in a thick piece, begins at the least direct gap of 1.35 eV.", "Some polarisation reaches 1 per μm at 1.63 eV, and at 2.18 eV all of them do, a spread of 0.55 eV. By axis, it is first reached at 1.63 eV along a, 2.18 eV along b and 1.87 eV along c. In between, the strongest absorption falls back to 0.90 per μm, at 1.75 eV.", "Up to 8 eV, the mean ε₂, smoothed by 0.1 eV, has peaks of 13 at 3.0 eV and 12 at 5.1 eV.", "Light of 589 nm lies above the direct gap, so the index there is the real part of a complex one, which we haven't tested and which can change fast with the wavelength. The mean index rises by 0.5087 from 656 to 486 nm, for an Abbe number of 5.2, which doesn't count, since the crystal absorbs at or near those wavelengths.", "Sunlight (AM1.5G) offers 35.1 mA/cm² above the band gap of 1.33 eV, of which a film 500 nm thick on a mirror, with no reflection at its front, absorbs 22.5. With only the radiative loss of a perfect absorber with that gap, a film's efficiency would be 21.3%.", "The remaining notes are on the crystal's structure and ground state.", "At its size, the gap in r²SCAN+rVV10 is typically 20 to 40% too narrow, by our tests, and can be under half the real one."]}, "run_times": {"this_property": ["HSE06 single point with band energies (20 atoms, 32 k-points, bands at 4 k-points): 47 s on 32 vCPUs (AMD EPYC).", "r²SCAN+rVV10 single point with independent-particle optics (20 atoms, 36 k-points, 18-point k-mesh for the optics, 292 bands, k·p interpolation between the k-points): 2.6 min on 4 vCPUs (AMD EPYC).", "r²SCAN+rVV10 single point with independent-particle optics (20 atoms, 36 k-points, 1 k-point for the optics, 51 empty bands): 69 s on 4 vCPUs (AMD EPYC).", "Together these used 40 vCPU-minutes."]}}